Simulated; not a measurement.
{"formula": "Ni3Ga", "space_group": "Pm-3m", "property": "optical response and colour of a metal", "method": {"name": "r²SCAN", "program": "dft", "known_error": "In our tests on 21 metals, its reflectance near 633 nm missed the measured one by 4 percentage points in the median, but by 19 to 28 in copper, TiN and AuAl₂, and in an earlier test by 38 in VN."}, "notes": ["The spectrum is that of independent particles, without local fields or spin–orbit coupling. The free electrons' damping isn't calculated, but taken as 0.1 eV. The transitions between bands are smeared by 0.1 eV, and their lifetimes, which would smooth peaks and dips, are left out.", "A reflectance is a flat surface's at normal incidence, and the colour is that of its mirror reflection in daylight. They and ε are means over polarisations. The film is free-standing and has that mean ε, and the sunlight is AM1.5G. The sphere is far smaller than the wavelength, and a value for a range is a mean over photon energy.", "These are the figures of the magnetic order that is given, and can change much with that order. The plasma energy and colour can be far off if the moments are false.", "The lowest plasmon is taken as the first energy at which ε₁ rises through zero with an ε₂ under 2, or under 5 if that zero is sharp. The strongest peak of energy loss can lie far higher. Over 8 eV ε₁ often grazes zero, so the plasmon can be many eV wide, and another zero could have counted. Its energy hasn't been tested against measurement.", "The remaining notes are on the crystal's structure and ground state.", "r²SCAN can give a metal moments that are too large, or that the real one lacks, and can choose the wrong order."], "structure": {"cell": {"a": 3.539}, "sites": [["Ni", "3c", 0, 0.5, 0.5], ["Ga", "1a", 0, 0, 0]], "relaxed_in": "r²SCAN", "starting_structure": "a calculated one from the Materials Project"}, "values": {"unscreened_plasma_energy_of_free_electrons_eV": 4.26, "lowest_plasmon_eV": 17.91, "interband_onset_eV": null, "reflectance_percent": {"450 nm": 60, "550 nm": 69, "633 nm": 67, "650 nm": 68}, "permittivity_at_633_nm": {"ε1": -12, "ε2": 24}, "interband_ε2": {"0.5 eV": 28, "0.75 eV": 60, "1 eV": 70, "1.25 eV": 55, "1.5 eV": 44, "2 eV": 24, "3 eV": 9.0, "5 eV": 7.2}, "plasmonic_quality_−ε1/ε2_at_633_nm": 0.5, "colour_CIELAB": {"L*": 86, "a*": -4, "b*": 6, "C*": 7}, "sunlight_absorbed_by_an_opaque_piece_percent": 33, "daylight_through_a_10_nm_film_percent": 19, "absorption_of_a_small_sphere_in_water_um2_per_um3": {"400 to 700 nm": 18, "700 to 1350 nm": 2.9}, "mean_interband_ε2_from_800_to_2500_nm": 55}, "ground_state": {"method": "r²SCAN", "program": "dft", "energy_above_hull_meV_per_atom": 0, "magnetic_order": "ferromagnetic"}, "notes_on_the_results": {"notes": ["The mean ε₁ first rises through zero at 0.52 eV, but with an ε₂ of 41 that is too damped to count as a plasmon. The lowest zero that is sharp, or has little loss, is the plasmon at 17.91 eV.", "Up to 8 eV, the mean ε₂ of the transitions between bands has local peaks of 76 at 0.9 eV and 9.1 at 4.3 eV. It is already over 1 at 0.3 eV, the lowest energy that is looked at, so no onset is given. A clear window, in which it stays under 1 just above the plasmon, is looked for only where the plasmon lies under 5 eV.", "Between 0.5 and 5 eV, a small sphere of it in water absorbs with its most prominent peak at 3.68 eV, where its cross-section for each volume is 49 μm² per μm³ and ε is −1.2 + 7.3i. By 5 eV that cross-section has risen further, to 62. The sphere's plasmon needs ε₁ near −3.5 and a small ε₂."]}, "run_times": {"this_property": ["r²SCAN single point with independent-particle optics (4 atoms, 4,394 k-points, 31 empty bands, spin-polarised): 2.8 min on 4 vCPUs (AMD EPYC)."]}}